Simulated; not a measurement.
{"formula": "Cs2Pu2Cl7", "space_group": "Cmmm", "property": "band gap", "method": {"name": "HSE06, without phonons or spin–orbit coupling", "program": "dft"}, "notes": ["HSE06 exaggerates a metal's splitting of the spins, and can make a half-metal of one that really has no such gap, or no moments.", "The calculation keeps the crystal's symmetry, so it could miss a gap that needs orbitals or charges to order, or atoms to pair.", "The remaining notes are on the crystal's structure and ground state.", "A partly filled 5f shell has several states in r²SCAN, and a calculation can end in one that is up to 0.1 eV per atom above the lowest, with another gap and another ranking of the magnetic orders. In our tests, r²SCAN's volumes for metals with moments on plutonium ran from 6% too small to 10% too large. In our tests, r²SCAN put plutonium's dihalides, Pu₂Cl₅ and Pu₂Br₅ 50 to 150 meV per atom below mixtures of the metal and the trihalide. That is doubtful, since a study of the phase diagram of Pu and PuCl₃ found no lower chloride (Los Alamos report LADC-5728).", "The ground state's moments on plutonium are the spins alone, without the orbital moments that spin–orbit coupling brings. The real moments on plutonium, and their order, may be quite different, and in many such metals they vanish.", "DFT can miss strong correlation in the 5f bands of plutonium, so the real states at the Fermi level may be quite different.", "Without a U, r²SCAN+rVV10 can turn an insulating oxide or halide with moments into a metal.", "r²SCAN+rVV10 can give a metal moments that are too large, or that the real one lacks, and can choose the wrong order."], "caution": "Some of these results are doubtful; see the notes after them.", "structure": {"cell": {"a": 8.98, "b": 10.583, "c": 7.628}, "sites": [["Cs", "4g", 0.2834, 0, 0], ["Pu", "4j", 0, 0.2196, 0.5], ["Cl", "2c", 0.5, 0, 0.5], ["Cl", "4k", 0, 0, 0.2818], ["Cl", "8m", 0.25, 0.25, 0.2723]], "relaxed_in": "r²SCAN+rVV10", "starting_structure": "a calculated one from the Alexandria database"}, "values": {"band_gap_eV": 0.0, "gap_of_one_spin_eV": 6.11}, "ground_state": {"method": "r²SCAN+rVV10", "program": "dft", "energy_above_hull_meV_per_atom": 28, "band_gap_eV": 0.0, "band_gap_with_spin_orbit_eV": 0.0, "magnetic_order": "ferromagnetic", "kind_of_order_is_decided_in_this_method": false}, "notes_on_the_results": {"notes": ["The bands touch, cross or nearly do, so any gap is under 0.05 eV.", "The band edges aren't followed once the gap has closed, so how far the bands overlap or have crossed is unknown.", "It is a half-metal in HSE06: the minority spin has a gap of 6.11 eV, with the Fermi level about 4.5 eV above the gap's lower edge.", "In r²SCAN+rVV10 it is a half-metal too.", "The remaining notes are on the crystal's structure and ground state.", "The magnetic order is undecided, since the lowest states are too close to rank with confidence."], "on_the_method": {"known_error": "In our tests HSE06 and r²SCAN disagreed on which magnets are half-metals, as on Co₂MnSi and Co₂FeSi, and we have no test of one spin's gap against measurement."}}, "run_times": {"this_property": ["HSE06 single point with band energies (11 atoms, 48 k-points, bands at 5 k-points, spin-polarised): 9.8 min on 16 vCPUs (Intel Xeon).", "HSE06 single point with band energies (11 atoms, 48 k-points, bands at 5 k-points, spin-polarised): 21 min on 32 vCPUs (Intel Xeon).", "PBEsol+U single point, 3 runs (11 atoms, 8 k-points, spin-polarised): 21 to 26 s each on 4 vCPUs (Intel Xeon), summing to 69 s.", "PBEsol+U search for the lowest filling of the orbitals (11 atoms, 8 k-points, spin-polarised, light settings): 2.1 min on 4 vCPUs (Intel Xeon).", "Together these used 14 vCPU-hours."]}}